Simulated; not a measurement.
{"subject": "Diffusion of Se along the coincidence interface of Cu(111) with Ta-terminated WC-type TaN(0001)", "series": ["Solutes and the host's own atoms diffusing along the coincidence interface of Cu(111) with Ta-terminated WC-type TaN(0001), in which the moving element changes", "Diffusion of Se along interfaces of Cu (fcc), in which the liner or cap changes"], "method": "Plane-wave PAW r²SCAN, at a cutoff of 510 eV, with no spin–orbit coupling, zero-point energy, tunnelling or entropy. The periodic cell has 147 sites and one defect, 8.8 Å from its images. Its size is fixed, as are the atoms at its second interface, 14.7 Å away through the Cu and 11.0 Å on the other side. The perfect crystal's cell has 108 sites, and meshes that are about as dense. A learned potential proposed the defect's forms and the hops between them, some of several atoms at once, from 4.5 Å into the Cu, where heights are negative, to 1.0 Å beyond the interface. The guest wasn't tried on the sites of the TaN or inside that, where it may lie lower. An optimiser of ours then relaxed on r²SCAN's forces the forms that might be lowest, and the forms and saddles of the lowest routes, aiming at 0.03 eV/Å, on 6 k-points and with a Gaussian smearing of 0.25 eV. Those runs had no spin. Hops in which atoms pass from site to site in a ring round the cell were left out. Each relaxed hop was traced from end to end, in steps that move no atom by more than about 1 Å, so a short one may have no points but its ends and its top. No frequencies were calculated. Each energy is a single point on 33 k-points, with a search for lower electronic states, extrapolated from a smearing of 0.15 eV. There the program solves a few k-points and interpolates to the rest, and the search's trials take a coarser mesh. The other methods are such single points on r²SCAN's deciding structures, on 33 k-points, scaled to their own volume of Cu: PBEsol (480 eV, lengths × 0.9964) and RPBE (480 eV, lengths × 1.0269). Lengths, charges and moments are r²SCAN's. A route is a chain of hops that carries Se on without end, at least partly along the named direction, and its migration barrier is its highest point over that defect's lowest form. A guest and its vacancy or extra atom travel together, within about half the cell's width, so routes on which they part are left out. Each activation energy counts from the lowest state in its own cell, so where the interface binds the mover it can have a higher one than the crystal and still carry more. An activation energy adds the cost of forming that defect from the lowest state of Se in the same cell, with the host's atoms taken from or given to the perfect crystal.", "known_errors": "In random cases without a gap, a second search, twice as hard and on another potential, changed the easiest direction's value by 0.03 eV on average (2% of the mean value), and by over 0.1 eV in 4 of 32, and the other direction's by 0.02 eV on average (1% of the mean value), and by over 0.1 eV in 3 of 32. In tests, mostly of metals' grain boundaries, a new search in a cell of about twice the area changed the easiest direction's value by 0.15 eV on average (8% of the mean value), and by over 0.1 eV in 7 of 12, and the other direction's by 0.13 eV on average (6% of the mean value), and by over 0.1 eV in 3 of 11. One ordered boundary or interface at 0 K isn't a real one, which is more disordered and has many routes.", "lab_check": "This sort missed its lab check, of activation energies along wires' interfaces. Differences between liners or caps were off by 0.39 eV, or 128% of their measured size. Real liners and caps are often amorphous, and ours are crystals.", "clean_interface": {"method": "r²SCAN", "surface_cells_of_wire_and_partner": [4, 3], "angle_between_their_shortest_lattice_vectors_deg": 30.0, "wire_strain_percent": 0, "partner_principal_strains_percent": [-0.6, -0.6], "wire_thickness_A": 14.7, "partner_thickness_A": 11.0, "wire_atoms_in_a_full_layer": 12, "wire_atoms_added_at_the_interface": 0, "wires_outer_layers": [{"atoms": 12, "spacing_from_the_partners_first_layer_A": 2.31}], "pairs_across_the_interface": {"Cu-N": {"shortest_A": 3.84}, "Cu-Ta": {"shortest_A": 2.54, "within_3.62_A": {"pairs_per_nm2": 54.2, "mean_A": 2.9}}}, "work_of_separation_J_m2": 3.86, "work_of_parting_one_layer_within_the_wire_J_m2": 3.1, "found_by": "learned potentials' searches over translations and the number of the wire's atoms, with the lowest forms relaxed in r²SCAN. The orientation and termination were chosen, and the interface was kept sharp."}, "doubts": ["Some of these results are doubtful; see the notes after them."], "in_the_perfect_crystal": [{"defect": "Se on a site", "searched": {"PET-MAD": {"starts": 5, "forms": 1}, "r²SCAN": {"forms": 1}}, "forms": [{"form": "A", "Se": {"neighbours_A": {"Cu": [2.59, 2.59, 2.59, 2.59, 2.59, 2.6, 2.6, 2.6, 2.6, 2.6, 2.6, 2.6]}, "next_atom_beyond_those_A": 3.6, "Voronoi_volume_A3": 12.3, "from_the_nearest_Cu_site_A": 0.0, "Bader_charge_e": -0.54}, "over_the_lowest_form_eV": {"r²SCAN": 0.0}}], "lowest_form_over_the_lowest_state_of_Se_here_eV": {"r²SCAN": 0.0, "PBEsol": 0.0, "RPBE": 0.0}}, {"defect": "Se in place of Cu, with one Cu vacancy", "searched": {"PET-MAD": {"starts": 20, "forms": 5, "paths": 9}, "r²SCAN": {"forms": 1, "paths": 2, "further_tops_looked_at": 1}}, "forms": [{"form": "A", "Se": {"neighbours_A": {"Cu": [2.5, 2.5, 2.51, 2.51, 2.58, 2.6, 2.68, 2.68, 2.69, 2.69, 2.73]}, "next_atom_beyond_those_A": 3.45, "Voronoi_volume_A3": 13.5, "from_the_nearest_Cu_site_A": 0.19, "Bader_charge_e": -0.53}, "emptiest_Cu_site_before_it_was_emptied": {"neighbours_A": {"Cu": [2.53, 2.53, 2.53, 2.53, 2.53, 2.53, 2.53, 2.53, 2.53, 2.53, 2.53, 2.53]}, "next_atom_beyond_those_A": 3.58, "Voronoi_volume_A3": 11.4}, "nearest_atom_to_that_site_now_A": 2.33, "Se_to_that_A": 2.33, "over_the_lowest_form_eV": {"r²SCAN": 0.0}}], "lowest_form_over_the_lowest_state_of_Se_here_eV": {"r²SCAN": 0.7, "PBEsol": 0.83, "RPBE": 0.63}, "main_hops": [{"hop": 1, "between_forms": ["A", "A"], "atoms_that_move_A": [["Se", 2.14]], "Se_at_the_top": {"neighbours_A": {"Cu": [2.36, 2.36, 2.36, 2.36, 2.79, 2.79, 2.8, 2.81]}, "next_atom_beyond_those_A": 3.35, "Voronoi_volume_A3": 15.1, "Bader_charge_e": -0.49}, "top_over_its_two_ends_eV": {"r²SCAN": [0.35, 0.35]}, "top_over_the_lowest_form_eV": {"r²SCAN": 0.35}}, {"hop": 2, "between_forms": ["A", "A"], "atoms_that_move_A": [["Cu", 2.59]], "Cu_at_the_top": {"neighbours_A": {"Cu": [2.29, 2.36, 2.37, 2.65, 2.65, 2.87, 2.88], "Se": [2.34]}, "next_atom_beyond_those_A": 3.24, "Voronoi_volume_A3": 14.6, "Bader_charge_e": 0.15}, "top_over_its_two_ends_eV": {"r²SCAN": [0.88, 0.88]}, "top_over_the_lowest_form_eV": {"r²SCAN": 0.88}}], "lowest_route_in_any_direction": {"hops_in_a_repeat": 4, "repeat_A": 2.53, "highest_hop": 2, "migration_barrier_eV": {"r²SCAN": 0.88, "PBEsol": 0.91, "RPBE": 0.76}}}, {"defect": "Se as an interstitial, or on a site beside an interstitial Cu atom", "not_calculated": "The learned potential put this defect's forms, and any routes that it found, over 1 eV above another's."}], "at_the_interface": [{"defect": "Se on a site", "searched": {"PET-MAD": {"starts": 20, "forms": 4}, "r²SCAN": {"forms": 1}}, "forms": [{"form": "A", "Se": {"height_A": -0.91, "neighbours_A": {"Cu": [2.28, 2.48, 2.57, 2.63, 2.81, 2.82, 2.88, 3.07, 3.07], "Ta": [2.48, 2.83, 2.85]}, "next_atom_beyond_those_A": 3.43, "Voronoi_volume_A3": 13.8, "from_the_nearest_Cu_site_A": 0.37, "Bader_charge_e": -0.76}, "over_the_lowest_form_eV": {"r²SCAN": 0.0}}]}, {"defect": "Se in place of Cu, with one Cu vacancy", "searched": {"PET-MAD": {"starts": 96, "forms": 62, "paths": 149}, "r²SCAN": {"forms": 6, "paths": 6, "further_tops_looked_at": 8}}, "forms": [{"form": "A", "Se": {"height_A": -0.8, "neighbours_A": {"Cu": [2.46, 2.51, 2.55], "Ta": [2.57, 2.63, 2.63]}, "next_atom_beyond_those_A": 3.01, "Voronoi_volume_A3": 16.1, "from_the_nearest_Cu_site_A": 0.77, "Bader_charge_e": -0.81}, "emptiest_Cu_site_before_it_was_emptied": {"height_A": -1.12, "neighbours_A": {"Cu": [2.36, 2.36, 2.36, 2.57, 2.57, 2.57, 2.7, 2.7, 2.7], "Ta": [2.82, 2.82, 2.82]}, "next_atom_beyond_those_A": 3.6, "Voronoi_volume_A3": 12.3}, "nearest_atom_to_that_site_now_A": 1.71, "Se_to_that_A": 1.71, "over_the_lowest_form_eV": {"r²SCAN": 0.0}}, {"form": "B", "Se": {"height_A": -1.05, "neighbours_A": {"Cu": [2.44, 2.44, 2.44, 2.6, 2.61, 2.61], "Ta": [2.73, 2.74, 2.74]}, "next_atom_beyond_those_A": 3.58, "Voronoi_volume_A3": 14.1, "from_the_nearest_Cu_site_A": 0.07, "Bader_charge_e": -0.87}, "emptiest_Cu_site_before_it_was_emptied": {"height_A": -1.12, "neighbours_A": {"Cu": [2.36, 2.36, 2.36, 2.57, 2.57, 2.57, 2.7, 2.7, 2.7], "Ta": [2.82, 2.82, 2.82]}, "next_atom_beyond_those_A": 3.6, "Voronoi_volume_A3": 12.3}, "nearest_atom_to_that_site_now_A": 1.5, "Se_to_that_A": 5.05, "host_atoms_well_off_their_sites": 3, "over_the_lowest_form_eV": {"r²SCAN": 0.04}}, {"form": "C", "Se": {"height_A": -0.95, "neighbours_A": {"Cu": [2.34, 2.49, 2.53, 2.87, 2.91, 2.96], "Ta": [2.56, 2.62, 2.94]}, "next_atom_beyond_those_A": 3.36, "Voronoi_volume_A3": 15.9, "from_the_nearest_Cu_site_A": 1.24, "Bader_charge_e": -0.8}, "emptiest_Cu_site_before_it_was_emptied": {"height_A": -1.16, "neighbours_A": {"Cu": [2.36, 2.48, 2.54, 2.54, 2.54, 2.55, 2.55, 2.61, 2.7], "Ta": [2.54]}, "next_atom_beyond_those_A": 3.12, "Voronoi_volume_A3": 12.6}, "nearest_atom_to_that_site_now_A": 1.46, "Se_to_that_A": 1.46, "over_the_lowest_form_eV": {"r²SCAN": 0.38}}, {"form": "D", "Se": {"height_A": -0.98, "neighbours_A": {"Cu": [2.38, 2.39, 2.51, 2.53, 2.82, 2.97], "Ta": [2.55, 2.72]}, "next_atom_beyond_those_A": 2.98, "Voronoi_volume_A3": 14.6, "from_the_nearest_Cu_site_A": 0.64, "Bader_charge_e": -0.75}, "emptiest_Cu_site_before_it_was_emptied": {"height_A": -1.16, "neighbours_A": {"Cu": [2.36, 2.48, 2.54, 2.54, 2.54, 2.55, 2.55, 2.61, 2.7], "Ta": [2.54]}, "next_atom_beyond_those_A": 3.12, "Voronoi_volume_A3": 12.6}, "nearest_atom_to_that_site_now_A": 1.84, "Se_to_that_A": 2.18, "over_the_lowest_form_eV": {"r²SCAN": 0.63}}], "lowest_form_over_the_lowest_state_of_Se_here_eV": {"r²SCAN": 0.0, "PBEsol": 0.0, "RPBE": 0.0}, "main_hops": [{"hop": 1, "between_forms": ["C", "D"], "atoms_that_move_A": [["Cu", 2.14], ["Se", 1.82], ["Cu", 1.75], ["Cu", 1.69]], "Se_at_the_top": {"height_A": -0.87, "neighbours_A": {"Cu": [2.28, 2.42, 2.62, 2.67, 2.75, 2.81, 2.86, 3.0], "Ta": [2.52, 2.76, 2.8]}, "next_atom_beyond_those_A": 3.52, "Voronoi_volume_A3": 13.8, "Bader_charge_e": -0.79}, "top_over_its_two_ends_eV": {"r²SCAN": [0.41, 0.16]}, "top_over_the_lowest_form_eV": {"r²SCAN": 0.79}}, {"hop": 2, "between_forms": ["C", "D"], "atoms_that_move_A": [["Cu", 2.07], ["Se", 2.05], ["Cu", 1.73]], "Se_at_the_top": {"height_A": -0.87, "neighbours_A": {"Cu": [2.28, 2.41, 2.62, 2.67, 2.76, 2.82, 2.86, 3.0], "Ta": [2.52, 2.76, 2.8]}, "next_atom_beyond_those_A": 3.52, "Voronoi_volume_A3": 13.8, "Bader_charge_e": -0.79}, "top_over_its_two_ends_eV": {"r²SCAN": [0.41, 0.16]}, "top_over_the_lowest_form_eV": {"r²SCAN": 0.79}}, {"hop": 3, "between_forms": ["one that isn't listed", "one that isn't listed"], "atoms_that_move_A": [["Cu", 1.86], ["Cu", 1.7], ["Cu", 1.57], ["Cu", 1.07], ["Se", 1.06], ["Cu", 1.04], ["Cu", 0.95], ["Cu", 0.84]], "Se_at_the_top": {"height_A": -0.93, "neighbours_A": {"Cu": [2.3, 2.41, 2.44, 2.44, 2.53], "Ta": [2.49]}, "next_atom_beyond_those_A": 2.8, "Voronoi_volume_A3": 13.6, "Bader_charge_e": -0.76}, "top_over_the_lowest_form_eV": {"r²SCAN": 0.8}}, {"hop": 4, "between_forms": ["A", "D"], "atoms_that_move_A": [["Cu", 2.06], ["Cu", 2.06], ["Se", 0.85]], "Se_at_the_top": {"height_A": -0.88, "neighbours_A": {"Cu": [2.43, 2.44, 2.68, 2.76, 2.79, 2.79, 2.92], "Ta": [2.56, 2.67, 2.83]}, "next_atom_beyond_those_A": 3.13, "Voronoi_volume_A3": 14.8, "Bader_charge_e": -0.78}, "top_over_its_two_ends_eV": {"r²SCAN": [0.81, 0.18]}, "top_over_the_lowest_form_eV": {"r²SCAN": 0.81}}], "lowest_route_along_[-101]": {"hops_in_a_repeat": 6, "repeat_A": {"[-101]": 2.53, "[1-21]": 4.38}, "highest_hop": 4, "migration_barrier_eV": {"r²SCAN": 0.81, "PBEsol": 0.82, "RPBE": 0.75}}, "lowest_route_along_[1-21]": {"hops_in_a_repeat": 6, "repeat_A": {"[-101]": 2.53, "[1-21]": 4.38}, "highest_hop": 4, "migration_barrier_eV": {"r²SCAN": 0.81, "PBEsol": 0.82, "RPBE": 0.75}}}, {"defect": "Se as an interstitial, or on a site beside an interstitial Cu atom", "no_result": "No form of it was relaxed at the interface in an otherwise unchanged host."}], "result": {"in the perfect crystal": {"carried_in_r²SCAN_by": "Se in place of Cu, with one Cu vacancy", "activation_energy_eV": {"r²SCAN": 1.58, "PBEsol": 1.74, "RPBE": 1.39}}, "along [-101]": {"carried_in_r²SCAN_by": "Se in place of Cu, with one Cu vacancy", "activation_energy_eV": {"r²SCAN": 0.81, "PBEsol": 0.82, "RPBE": 0.75}}, "along [1-21]": {"carried_in_r²SCAN_by": "Se in place of Cu, with one Cu vacancy", "activation_energy_eV": {"r²SCAN": 0.81, "PBEsol": 0.82, "RPBE": 0.75}}, "segregation_energy_eV_negative_if_bound": {"r²SCAN": -0.65, "PBEsol": -0.45, "RPBE": -0.66}, "easiest_top_over_the_lowest_state_in_the_perfect_crystal_eV": {"r²SCAN": 0.16, "PBEsol": 0.37, "RPBE": 0.09}, "easiest_direction_less_the_perfect_crystal_eV": {"r²SCAN": -0.77, "PBEsol": -0.92, "RPBE": -0.64}, "agreement": "The methods agree on the sign. In r²SCAN, PBEsol and RPBE the activation energy is lower along the interface. They span 0.28 eV, or 30% of the largest.", "with_the_segregation_energy_counted": {"about": "That difference plus the segregation energy is the change in the activation energy of the flux of Se, while it's dilute and in equilibrium with the perfect crystal. A strongly bound one soon fills its sites, and then gains less.", "easiest_direction_less_the_perfect_crystal_eV": {"r²SCAN": -1.42, "PBEsol": -1.37, "RPBE": -1.3}, "agreement": "The methods agree on the sign. In r²SCAN, PBEsol and RPBE that flux has a lower activation energy along the interface. They span 0.12 eV, or 8% of the largest."}, "log10_rates": {"about": "The common logarithm of (kT/h) exp(−E/kT), per second, with that activation energy as E. The prefactor is assumed, and entropies and correlation are left out, so it may be off by a few powers of ten.", "at_100_C": {"easiest direction": {"r²SCAN": 2.0, "PBEsol": 1.8, "RPBE": 2.8, "spread": 1.0}, "perfect crystal": {"r²SCAN": -8.4, "PBEsol": -10.6, "RPBE": -5.9, "spread": 4.7}}, "at_400_C": {"easiest direction": {"r²SCAN": 7.1, "PBEsol": 7.0, "RPBE": 7.5, "spread": 0.5}, "perfect crystal": {"r²SCAN": 1.3, "PBEsol": 0.1, "RPBE": 2.7, "spread": 2.6}}}}, "structures": {"of": "Se in place of Cu, with one Cu vacancy, at the interface, relaxed in r²SCAN", "cell_A": [[7.5849, 4.3791, 0.0], [-7.5849, 4.3791, 0.0], [0.0, 0.0, 25.7241]], "interface_at_z_A": 12.86, "symbols": "N N N Ta Ta Ta N N N Ta Ta Ta N N N Ta Ta Ta Cu Cu Cu Cu Cu Cu Cu Cu Cu Cu Cu Cu Ta Ta Ta N N N Ta Ta Ta N N N Ta Ta Ta Ta Ta Ta N N N Ta Ta Ta N N N Ta Ta Ta Ta Ta Ta N N N Ta Ta Ta N N N Ta Ta Ta Cu Cu Cu Cu Cu Cu Cu Cu Cu Cu Cu Cu Cu Cu Cu Cu Cu Cu Cu Cu Cu Cu Cu Cu Cu Cu Cu Cu Cu Cu Cu Cu Cu Cu Cu Cu Cu Cu Cu Cu Cu Cu Cu Cu Cu Cu Cu Cu Cu Cu Cu Cu Cu Cu Cu Cu Cu Cu Cu Cu Cu Cu Cu Cu Cu Cu Cu Cu Cu Cu Se", "lowest_form_A": [[2.48, 4.38, 21.23], [2.49, 1.46, 21.23], [-0.05, 2.93, 21.23], [1.62, 0.02, 22.7], [4.19, 1.46, 22.7], [1.63, 2.9, 22.7], [-0.05, 8.76, 21.23], [-0.04, 5.84, 21.23], [-2.58, 7.31, 21.23], [-0.9, 4.4, 22.7], [1.66, 5.84, 22.7], [-0.9, 7.28, 22.7], [5.01, 8.76, 21.23], [5.01, 5.84, 21.23], [2.48, 7.31, 21.23], [4.15, 4.4, 22.7], [6.72, 5.84, 22.7], [4.15, 7.28, 22.7], [0.8, 1.46, 24.98], [-0.38, 3.5, 25.01], [2.15, 3.8, 25.01], [3.15, 1.46, 25.01], [-1.73, 5.84, 24.98], [-2.91, 7.88, 25.01], [-0.38, 8.18, 25.01], [0.62, 5.84, 25.01], [3.32, 5.84, 24.98], [2.14, 7.88, 25.01], [4.68, 8.18, 25.01], [5.68, 5.84, 25.01], [1.65, 0.03, 13.99], [4.19, 1.48, 14.03], [1.62, 2.9, 13.97], [2.48, 4.39, 15.47], [2.49, 1.48, 15.47], [-0.04, 2.94, 15.47], [1.64, 0.02, 16.9], [4.17, 1.47, 16.91], [1.64, 2.93, 16.9], [5.01, 0.01, 18.36], [2.48, 1.47, 18.35], [-0.04, 2.93, 18.35], [1.64, 0.01, 19.8], [4.17, 1.47, 19.8], [1.64, 2.93, 19.8], [-0.89, 4.41, 14.03], [1.66, 5.9, 14.05], [-0.91, 7.28, 14.0], [-0.04, 8.77, 15.47], [-0.04, 5.86, 15.49], [-2.57, 7.32, 15.49], [-0.88, 4.39, 16.91], [1.64, 5.85, 16.92], [-0.88, 7.31, 16.91], [2.48, 4.39, 18.36], [-0.04, 5.85, 18.36], [-2.57, 7.31, 18.36], [-0.89, 4.38, 19.8], [1.64, 5.84, 19.81], [-0.89, 7.3, 19.8], [4.2, 4.42, 14.06], [6.71, 5.86, 13.99], [4.17, 7.31, 14.02], [5.01, 8.77, 15.48], [5.03, 5.86, 15.49], [2.49, 7.33, 15.49], [4.17, 4.39, 16.92], [6.7, 5.85, 16.9], [4.17, 7.31, 16.91], [7.54, 4.39, 18.35], [5.01, 5.85, 18.36], [2.48, 7.31, 18.36], [4.17, 4.38, 19.81], [6.7, 5.84, 19.8], [4.17, 7.31, 19.81], [2.01, 0.67, 1.36], [0.82, 2.88, 1.37], [3.3, 2.89, 1.36], [4.55, 0.74, 1.37], [3.28, -0.05, 3.43], [2.03, 2.13, 3.44], [-0.5, 2.14, 3.44], [0.75, -0.06, 3.43], [0.74, 1.38, 5.5], [-0.52, 3.57, 5.5], [2.01, 3.56, 5.51], [3.28, 1.38, 5.5], [2.0, 0.62, 7.54], [0.72, 2.81, 7.58], [3.26, 2.81, 7.58], [4.53, 0.62, 7.56], [3.24, -0.15, 9.62], [1.96, 2.06, 9.62], [-0.57, 2.0, 9.65], [0.78, -0.12, 9.62], [3.11, 1.18, 11.72], [0.75, 1.38, 11.72], [-0.59, 3.33, 11.73], [-0.51, 5.05, 1.36], [-1.71, 7.26, 1.37], [0.78, 7.27, 1.36], [2.03, 5.12, 1.37], [0.76, 4.32, 3.43], [-0.5, 6.5, 3.43], [-3.03, 6.52, 3.43], [-1.78, 4.32, 3.44], [-1.78, 5.76, 5.49], [-3.05, 7.94, 5.51], [-0.53, 7.94, 5.49], [0.75, 5.76, 5.5], [-0.53, 5.02, 7.56], [-1.81, 7.19, 7.57], [0.72, 7.2, 7.56], [1.99, 4.99, 7.58], [0.69, 4.24, 9.64], [-0.57, 6.48, 9.65], [-3.1, 6.4, 9.65], [-1.76, 4.25, 9.6], [-0.42, 8.12, 11.67], [0.45, 5.75, 11.76], [-1.86, 5.58, 11.74], [-2.87, 7.66, 11.78], [4.54, 5.05, 1.37], [3.34, 7.26, 1.37], [5.83, 7.27, 1.36], [7.08, 5.12, 1.37], [5.81, 4.32, 3.43], [4.56, 6.5, 3.43], [2.03, 6.52, 3.43], [3.28, 4.32, 3.44], [3.27, 5.75, 5.5], [2.0, 7.95, 5.49], [4.53, 7.94, 5.49], [5.8, 5.75, 5.5], [4.52, 5.0, 7.58], [3.25, 7.19, 7.54], [5.79, 7.19, 7.55], [7.05, 4.99, 7.56], [5.76, 4.25, 9.65], [4.48, 6.46, 9.6], [1.95, 6.42, 9.59], [3.27, 4.24, 9.64], [4.56, 7.94, 11.6], [5.41, 5.66, 11.77], [2.16, 7.58, 11.77], [2.48, 4.39, 12.06]], "top_of_the_easiest_route_A": [[2.48, 4.38, 21.23], [2.49, 1.46, 21.23], [-0.05, 2.93, 21.23], [1.62, 0.02, 22.7], [4.19, 1.46, 22.7], [1.63, 2.9, 22.7], [-0.05, 8.76, 21.23], [-0.04, 5.84, 21.23], [-2.58, 7.31, 21.23], [-0.9, 4.4, 22.7], [1.66, 5.84, 22.7], [-0.9, 7.28, 22.7], [5.01, 8.76, 21.23], [5.01, 5.84, 21.23], [2.48, 7.31, 21.23], [4.15, 4.4, 22.7], [6.72, 5.84, 22.7], [4.15, 7.28, 22.7], [0.8, 1.46, 24.98], [-0.38, 3.5, 25.01], [2.15, 3.8, 25.01], [3.15, 1.46, 25.01], [-1.73, 5.84, 24.98], [-2.91, 7.88, 25.01], [-0.38, 8.18, 25.01], [0.62, 5.84, 25.01], [3.32, 5.84, 24.98], [2.14, 7.88, 25.01], [4.68, 8.18, 25.01], [5.68, 5.84, 25.01], [1.62, 0.03, 14.0], [4.18, 1.44, 14.03], [1.61, 2.87, 14.04], [2.46, 4.37, 15.49], [2.48, 1.45, 15.49], [-0.07, 2.9, 15.46], [1.63, -0.01, 16.91], [4.16, 1.45, 16.91], [1.63, 2.91, 16.92], [5.01, -0.0, 18.35], [2.48, 1.46, 18.36], [-0.05, 2.91, 18.35], [1.64, -0.0, 19.81], [4.16, 1.46, 19.81], [1.64, 2.92, 19.81], [-0.92, 4.35, 13.95], [1.64, 5.87, 14.04], [-0.91, 7.26, 14.0], [-0.06, 8.74, 15.47], [-0.05, 5.82, 15.47], [-2.58, 7.29, 15.49], [-0.89, 4.37, 16.89], [1.63, 5.83, 16.91], [-0.89, 7.29, 16.9], [2.47, 4.37, 18.36], [-0.05, 5.83, 18.35], [-2.58, 7.29, 18.36], [-0.89, 4.38, 19.8], [1.64, 5.84, 19.81], [-0.89, 7.3, 19.8], [4.14, 4.37, 14.05], [6.67, 5.8, 13.98], [4.15, 7.29, 14.05], [5.02, 8.75, 15.47], [5.0, 5.82, 15.49], [2.47, 7.31, 15.49], [4.16, 4.37, 16.92], [6.69, 5.83, 16.9], [4.16, 7.29, 16.92], [7.53, 4.37, 18.35], [5.01, 5.83, 18.36], [2.48, 7.3, 18.36], [4.16, 4.38, 19.81], [6.69, 5.84, 19.8], [4.16, 7.3, 19.81], [2.05, 0.73, 1.37], [0.85, 2.95, 1.37], [3.34, 2.95, 1.36], [4.59, 0.8, 1.37], [3.35, 0.06, 3.43], [2.1, 2.24, 3.43], [-0.43, 2.26, 3.43], [0.82, 0.06, 3.43], [0.85, 1.55, 5.48], [-0.42, 3.75, 5.5], [2.12, 3.74, 5.48], [3.38, 1.55, 5.5], [2.13, 0.83, 7.53], [0.87, 3.05, 7.52], [3.4, 3.04, 7.55], [4.66, 0.84, 7.59], [3.38, 0.14, 9.65], [2.12, 2.32, 9.53], [-0.34, 2.33, 9.54], [0.92, 0.14, 9.66], [3.15, 1.66, 11.68], [0.81, 1.71, 11.71], [-1.38, 2.52, 11.69], [-0.48, 5.11, 1.37], [-1.68, 7.33, 1.37], [0.81, 7.33, 1.36], [2.06, 5.18, 1.36], [0.83, 4.44, 3.43], [-0.44, 6.62, 3.44], [-2.96, 6.64, 3.43], [-1.71, 4.44, 3.44], [-1.69, 5.93, 5.52], [-2.94, 8.13, 5.5], [-0.42, 8.11, 5.5], [0.84, 5.92, 5.51], [-0.42, 5.24, 7.59], [-1.68, 7.43, 7.58], [0.85, 7.42, 7.57], [2.13, 5.22, 7.56], [0.85, 4.52, 9.6], [-0.43, 6.76, 9.65], [-2.94, 6.68, 9.65], [-1.61, 4.51, 9.73], [-0.24, 8.36, 11.77], [0.52, 6.0, 11.72], [-1.78, 5.99, 11.75], [-2.65, 8.12, 11.71], [4.58, 5.11, 1.37], [3.38, 7.33, 1.37], [5.87, 7.34, 1.36], [7.12, 5.18, 1.36], [5.89, 4.44, 3.43], [4.63, 6.63, 3.43], [2.09, 6.63, 3.43], [3.35, 4.44, 3.43], [3.38, 5.93, 5.5], [2.1, 8.11, 5.49], [4.63, 8.12, 5.5], [5.9, 5.93, 5.5], [4.66, 5.24, 7.58], [3.38, 7.42, 7.56], [5.92, 7.43, 7.56], [7.19, 5.21, 7.55], [5.96, 4.6, 9.67], [4.67, 6.77, 9.63], [2.13, 6.67, 9.6], [3.46, 4.51, 9.62], [4.52, 8.46, 11.8], [3.94, 5.96, 11.79], [2.24, 7.82, 11.73], [2.21, 4.26, 11.98]]}, "notes_on_the_results": {"doubts": ["For Se in place of Cu, with one Cu vacancy, at the interface: in this narrow cell it can travel through its periodic image, by a closed row of displaced atoms or by leaving a part of itself behind, which is no lone defect's route. Such forms, and the hops whose proposed paths do so, were set aside. "]}, "run_times": ["search for forms and paths on the learned potential PET-MAD, 28 runs (107 to 148 atoms): 2 to 1,559 s each on 8 vCPUs (AMD EPYC, AMD EPYC 9755, Intel Xeon).", "search for forms and paths on the learned potential PET-MAD, 4 runs (146 to 148 atoms): 3 to 1,845 s each on 16 vCPUs (AMD EPYC, AMD EPYC 9755, Intel Xeon).", "force constants on the learned potential PET-MAD, from which DFT's optimiser starts, 17 runs (146 to 148 atoms): 46 to 230 s each on 8 vCPUs (AMD EPYC, AMD EPYC 9755, Intel Xeon).", "r²SCAN relaxations of forms, paths and saddles in the DFT code, 27 runs (146 to 148 atoms): 14 to 327 s each on one H100.", "r²SCAN single point, with a search for lower electronic states, in the DFT code, 14 runs (107 to 147 atoms): 38 to 71 s each on one H100.", "PBEsol stresses of the perfect crystal, for its lattice, in the DFT code (1 atoms): 4 s on 16 vCPUs (AMD EPYC).", "PBEsol single point, with a search for lower electronic states, in the DFT code, 9 runs (107 to 147 atoms): 24 to 66 s each on one H100.", "RPBE stresses of the perfect crystal, for its lattice, in the DFT code (1 atoms): 5 s on 16 vCPUs (AMD EPYC).", "RPBE single point, with a search for lower electronic states, in the DFT code, 9 runs (107 to 147 atoms): 26 to 41 s each on one H100.", "r²SCAN single point, with a search for lower electronic states, in the DFT code (147 atoms): 59 s on one H200.", "PBEsol single point, with a search for lower electronic states, in the DFT code (147 atoms): 34 s on one H200.", "RPBE single point, with a search for lower electronic states, in the DFT code (147 atoms): 35 s on one H200.", "r²SCAN relaxations of forms, paths and saddles in the DFT code, 4 runs (107 to 108 atoms): 268 to 636 s each on 8 vCPUs (AMD EPYC 9755)."]}